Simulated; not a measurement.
{"formula": "Ti2FeIrSb2", "space_group": "R3m", "property": "magnetocrystalline anisotropy and orbital moments", "method": {"name": "r²SCAN with spin–orbit coupling, in the projected form, by second variation, summed by tetrahedra", "program": "dft", "known_error": "On 20 ferromagnetic metals in our tests, given their measured structures and orders, it had the measured easy direction for 16 and the anisotropy constant within a factor of two for 10, but another order can reverse its sign. r²SCAN has no unique form for spins that can tilt. On 60 random magnets with small cells, in the DFT code but with smearing, older PAW data and coarser k-meshes, the spin–orbit part in its multicollinear form, which we trust less, differed from the projected form's by a median of 21%, and had the other sign for 6. In the projected form, second variation came within 10% of self-consistent runs for 56 of the 58 of those that had both."}, "notes": ["With so heavy an element, second variation can be a third off a self-consistent result.", "The anisotropy is for 0 K, and includes the dipolar energy. We haven't tested the orbital moments against measurements.", "An element's sites are numbered as they come in the structure.", "The remaining notes are on the crystal's structure and ground state.", "r²SCAN puts the magnetic metals Cr, Fe and Co too low in energy beside many of their compounds, so one that has been made can seem unstable, most of all where that element is among its competing phases.", "r²SCAN can give a metal moments that are too large, or that the real one lacks, and can choose the wrong order."], "caution": "The crystal's structure or ground state is in some doubt; see the notes after the results.", "structure": {"cell": {"a": 4.27, "c": 21.162}, "sites": [["Ti", "3a", 0, 0, 0], ["Ti", "3a", 0, 0, 0.4961], ["Fe", "3a", 0, 0, 0.1236], ["Ir", "3a", 0, 0, 0.6242], ["Sb", "3a", 0, 0, 0.2438], ["Sb", "3a", 0, 0, 0.7505]], "relaxed_in": "r²SCAN", "starting_structure": "a calculated one, made by putting other elements into a structure from the Materials Project or the Crystallography Open Database and relaxing it with the learned potential PET-OMat"}, "values": {"anisotropy_constant_MJ_per_m3": 0.72, "anisotropy_energy_meV_per_magnetic_atom": 0.5, "easy_axis": "c", "direction_is_clear_of_the_k_point_error": true, "spin_magnetisation_T": 0.1, "orbital_moments_μB": {"spins along c": {"Ti1": 0.023, "Ti2": -0.025, "Fe": 0.067}, "spins along a": {"Ti1": -0.001, "Ti2": -0.008, "Fe": 0.051}}}, "ground_state": {"method": "r²SCAN", "program": "dft", "energy_above_hull_meV_per_atom": 34, "magnetic_order": "ferrimagnetic", "kind_of_order_is_decided_in_this_method": false}, "notes_on_the_results": {"notes": ["Spin–orbit coupling is added to the collinear state by second variation. In r²SCAN the spin moments within atomic spheres are Ti1 −0.14, Ti2 −0.61, Fe 1.91 μB. The magnetic atoms are taken to be those of Fe.", "The easy axis is c. Spins at right angles to it, along a, cost 0.50 meV per magnetic atom more, so K = 0.72 MJ/m³, to within about 0.09 from the k-points and how they are summed.", "In meV per magnetic atom, the energy along a less that along c is made of +0.376 from spin–orbit coupling in second variation with smearing, +0.120 from removing the smearing and +0.002 from the dipolar fields between the atoms (without a sample's shape). Half the change in each element's spin–orbit energy is Ti +0.053, Fe +0.147, Ir +0.256, Sb −0.150. That splits what two elements cause together equally between them, and would add up to the first part if second order were exact.", "Orbital moments are means over a site's atoms, projected on orthogonalised (Löwdin) atomic orbitals, in second variation, and positive where parallel to the atom's spin.", "The anisotropy field 2|K|/M would be 17.6 T and the hardness 9.26, but no field, magnetic hardness or energy product is given as a value where μ₀M is under 0.2 T.", "The dipolar part is summed over the spin density of the run without spin–orbit coupling. It leaves out each atom's field on itself, taking an atom to be all the points that lie nearest to it.", "In its projected form, r²SCAN sees the spin density only along the direction that is being tested, so a tilt of the spins away from that direction has no exchange field.", "The finest k-mesh has 10,584 points. The directions' energies are summed on it by tetrahedra, which have no smearing but converge more slowly with the k-mesh. The density, the spin and orbital moments and the elements' shares have a Gaussian smearing of 0.1 eV. The PAW data and the cutoff, of 627 eV, are the defaults of the DFT code.", "The remaining notes are on the crystal's structure and ground state.", "The magnetic order is undecided, since the lowest states are too close to rank with confidence."]}, "run_times": {"this_property": ["r²SCAN single point (6 atoms, 392 k-points, spin-polarised): 32 s on 4 vCPUs (Intel Xeon).", "NumPy and SciPy, dipolar sum over the spin density: 4 s on 4 vCPUs (Intel Xeon).", "r²SCAN single point with force-theorem magnetic anisotropy, continued from the converged state, 3 runs (6 atoms, 392 k-points, spin-polarised): from 3.7 min (3,136-point k-mesh for the non-self-consistent bands) to 8.0 min (10,584-point k-mesh for the non-self-consistent bands) on 4 vCPUs (Intel Xeon), summing to 16 min.", "Together these used 66 vCPU-minutes."]}}